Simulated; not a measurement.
{"formula": "AgSbF6", "space_group": "P4_2/mcm", "property": "effective masses", "method": {"name": "r²SCAN without spin–orbit coupling or phonons, as the bare bands' conductivity masses, averaged over each edge's carriers at 300 K", "program": "The DFT code and BoltzTraP2 26.3.1", "known_error": "We have no test on bands as narrow as its holes', whose masses depend strongly on the functional, and whose real carriers often hop as small polarons, while in our tests the electrons' masses of 12 semiconductors were 8% off HSE06's."}, "notes": ["A carrier's mass is the harmonic mean over directions.", "The distance to the next band is the least at one k-point, among the states within 0.1 eV of the edge.", "Spin–orbit coupling on its heavy atoms can change the masses markedly.", "The remaining notes are on the crystal's structure and ground state.", "r²SCAN puts Cu's and Ag's filled d levels too high, so such a compound's gap is typically 1 to 2 eV too narrow, and can close."], "structure": {"cell": {"a": 4.993, "c": 9.352}, "sites": [["Ag", "2b", 0, 0, 0.25], ["Sb", "2c", 0.5, 0.5, 0], ["F", "4i", 0.2308, 0.2308, 0], ["F", "8o", 0.3083, 0.3083, 0.3579]], "relaxed_in": "r²SCAN", "starting_structure": "a calculated one from the Open Quantum Materials Database"}, "values": {"electron_mass_mₑ": 0.54, "electron_masses_by_direction_mₑ": {"in the ab plane": 0.54, "along c": 0.53}, "electron_density_of_states_mass_mₑ": 0.53, "effective_density_of_conduction_states_at_300_K_per_cm3": 9.7e+18, "conduction_bottom_at": "Γ", "distance_to_the_next_conduction_band_eV": 1.53, "hole_mass_mₑ": 6.1, "hole_masses_by_direction_mₑ": {"in the ab plane": 6.8, "along c": 5.2}, "hole_density_of_states_mass_mₑ": 8.5, "effective_density_of_valence_states_at_300_K_per_cm3": 6.2e+20, "valence_top_at": "X", "distance_to_the_next_valence_band_eV": 0.0}, "ground_state": {"method": "r²SCAN", "program": "dft", "energy_above_hull_meV_per_atom": 0, "magnetic_order": "none"}, "run_times": {"this_property": ["r²SCAN single point with band energies (16 atoms, 75 k-points, bands at 32 k-points): 9 s on 4 vCPUs (AMD EPYC).", "r²SCAN single point with band energies, 4 runs (16 atoms, 75 k-points): from 5 s (bands at 96 k-points) to 18 s (bands at 320 k-points) on 16 vCPUs (AMD EPYC), summing to 42 s.", "BoltzTraP2, band interpolation and Boltzmann transport (16 atoms, 9 bands, 254 irreducible k-points): 6 s on 4 vCPUs (Intel Xeon).", "Together these used 12 vCPU-minutes."]}}